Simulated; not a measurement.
{"formula": "Cu2V2O7", "space_group": "C2/m", "property": "Bader charges", "method": {"name": "r²SCAN+U (U = 3 eV on Cu and 1 eV on V), with Bader's analysis of the density", "program": "our DFT code", "known_error": "In our tests on over 100 crystals, our DFT code's and VASP's mean charges of an element differed by 0.01 e in the median, and by about 0.3 e at most, in perchlorates, where our DFT code's match a calculation with all the electrons."}, "notes": ["Sites are numbered by element in the order of the structure's list, and are given only where an element's atoms differ by 0.05 e or more.", "A Bader charge is not an oxidation state: in a salt it's usually smaller, and in an alloy it also counts how the atoms share the space.", "Our own script averages the atoms' charges, and gives any maximum of the density on a bond between two like atoms of a non-metal or metalloid to those atoms.", "The remaining notes are on the crystal's structure and ground state.", "In our tests on ten oxides and oxychlorides of divalent Cu, the gap in r²SCAN with a U missed measured ones by 0.4 eV on average, and was from 1.0 too narrow to 0.4 too wide.", "r²SCAN+U can choose the wrong magnetic order, or give one to a crystal that really has none."], "caution": "The crystal's structure or ground state is in some doubt; see the notes after the results.", "structure": {"cell": {"a": 7.472, "b": 8.193, "c": 5.094, "beta": 112.57}, "sites": [["Cu", "4g", 0, 0.3207, 0], ["V", "4i", 0.2032, 0, 0.4089], ["O", "2c", 0, 0, 0.5], ["O", "4i", 0.4051, 0, 0.7311], ["O", "8j", 0.1938, 0.1671, 0.2154]], "relaxed_in": "r²SCAN+U (U = 3 eV on Cu and 1 eV on V)", "starting_structure": "a calculated one from the Alexandria database"}, "values": {"mean_charges_e": {"Cu": 1.31, "V": 2.32, "O": -1.04}, "charges_of_unlike_sites_e": {"O1": -1.06, "O2": -1.09, "O3": -1.0}, "mean_basin_volumes_Å3": {"Cu": 11.0, "V": 7.4, "O": 15.3}}, "ground_state": {"method": "r²SCAN+U", "program": "our DFT code", "energy_above_hull_meV_per_atom": 16, "magnetic_order": "antiferromagnetic"}, "notes_on_the_results": {"notes": ["The remaining notes are on the crystal's structure and ground state.", "The crystal lies 16 meV per atom above another structure of this formula, a measured one (COD 9009357) in space group C2/c.", "In rougher runs, whose k-points may differ, another magnetic order lies only 2.4 meV per Cu above the one that is given, and has a gap in r²SCAN+U that is about 0.3 eV narrower."]}, "run_times": {"this_property": ["Our DFT code, r²SCAN+U single point with Bader charges (11 atoms, 288 k-points, spin-polarised): 42 s on 16 vCPUs (Intel Xeon)."]}}